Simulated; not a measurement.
{"property": "binding energies and charge levels of a defect pair", "host": "4H-SiC", "formula": "SiC", "space_group": "P6_3mc", "defect": "an interstitial H next to an interstitial O", "symbol": "H_i–O_i", "method": "The defects' values and the gaps are calculated by DFT, and not measured. The main ones are the hybrid HSE06's, with r²SCAN's beside them where those were obtained. The program is the DFT code, a plane-wave PAW code, at 420 eV, with one mean-value k-point in each supercell. In every functional the cell is held at r²SCAN's lattice, and the host's sites and the distances between them are r²SCAN's. At each charge r²SCAN relaxed many starts in the small cell (sites, bonds made or broken, spins and random moves), and the best of those in the main cell. HSE06 then relaxed the best few at the charges that might be stable, with further starts where a carrier might settle on one atom. In the main cell the lowest states' energies add r²SCAN's change from that k-point to a 2×2×2 mesh. Charged cells have Kumagai and Oba's correction (Phys. Rev. B 89, 195205), by our own code, with the static permittivity. Band edges are the perfect crystal's in the same functional, a hybrid's from a coarse mesh plus r²SCAN's change to a fine one, and they aren't shifted to the measured gap. As a check of the size, r²SCAN's lowest structures were relaxed again in the large cell. There is no spin–orbit coupling, dispersion term or vibrational energy. Each run's spin is collinear and fixed. Open shells with no net spin were tried only on dangling bonds in a covalent crystal, or where some moments had turned over by themselves. Holes on separate anions were mostly tried only with parallel spins, so their net spin is undecided.", "known_error": "Against 60 measured levels of pairs, most of them in Si and none a deep one in an oxide, this method's HSE06 missed by 0.09 eV on average and by at most 0.42, so close levels or spins may be in the wrong order, and 14 of the 60 came out metastable or at or beyond a band's edge. Against 18 measured binding energies HSE06 missed by 0.21 eV on average and by at most 0.74, nearly always binding too strongly. Other functionals' values weren't checked against measurements. Levels in wide-gap oxides and nitrides are probably less sure, since they move with the share of exact exchange. The large cell moved about 95% of r²SCAN's levels and bindings by 0.09 eV or less, though it tends to move a layered host's further. Searching 61 defects again, with three times the random moves, found a lower state in HSE06 for 5 of them, by 0.2 to 0.5 eV, and at 7 of 183 stable charges.", "definitions": "The two parts are nearest neighbours of their kinds of site, and an interstitial lies beside its partner or on an atom beside it. A binding energy is the separate parts' energy less the pair's, so it's positive where they attract. At a fixed charge the parts share it in the cheapest way that their counted states allow, which may leave a hole (h⁺) or an electron (e⁻) to the crystal. At a given Fermi level each has its own stable charge, and electrons come and go at that level. A neutral defect is the lowest of its neutral state and its charged ones with their carriers given to the crystal, at the band's edge or self-trapped. Each charge has the lowest sites, shape and spin that were found for it, so a level may join states on unlike sites. Levels are thermodynamic. Stable charges, structures and unlabelled values are HSE06's. A level at or just beyond an edge is of a localised state, and may lie inside the real gap, above all where HSE06's is too narrow. Another functional's values are for the same charges, from its own valence band, and may lie outside its own gap. They're left out where no such state was obtained in it, or its lowest isn't counted. A state isn't counted if a carrier has over 30% of its weight spread on the far half of the atoms, so shallow, hydrogen-like levels are missing, and such a donor or acceptor shows as charged across the gap. Nor is one in which the host breaks down at an extreme charge, by joining its anions with more holes than the parts bring or by further atoms leaving their sites, though most that have a milder charge's shape do count, as do most pairs with v_O at +2. Such states weren't searched in full. A state's energy is its cell's less the perfect cell's, with its electrons exchanged at the valence band's top and no reservoir for its atoms. Its nearest atoms are in Å from its middle. An atom's moment is the spin in its share of the cell, which can be a neighbour's dangling bond's. A small v is a vacancy.", "notes_with_values_in_HSE06_unless_they_name_another_method": [], "band_gap_eV": {"HSE06": 3.14, "r2SCAN": 2.6}, "binding_energies": {"at_fixed_charge": [{"reaction": "H_i(+1) + O_i(0) → H_i–O_i(+1)", "binding_eV": {"HSE06": 1.97, "r2SCAN": 1.94, "r2SCAN_in_the_large_cell": 1.97}}, {"reaction": "H_i(-1) + O_i(0) → H_i–O_i(-1)", "binding_eV": {"HSE06": 0.68, "r2SCAN": 0.69, "r2SCAN_in_the_large_cell": 0.69}}], "by_fermi_level_in_HSE06": [{"fermi_level": "the valence band's top", "reaction": "H_i(+1) + O_i(+1) + e⁻ → H_i–O_i(+1)", "binding_eV": {"HSE06": 1.6}}, {"fermi_level": "mid-gap", "reaction": "H_i(+1) + O_i(0) → H_i–O_i(+1)", "binding_eV": {"HSE06": 1.97}}, {"fermi_level": "the conduction band's bottom", "reaction": "H_i(-1) + O_i(-2) → H_i–O_i(-1) + 2 e⁻", "binding_eV": {"HSE06": -0.62}}], "between_neutral_defects_in_HSE06": {"binding_eV": {"HSE06": 1.17}, "with_their_carriers_in_the_crystal": ["H_i–O_i(+1)"]}}, "stable_charges_in_HSE06": [1, -1], "charge_transition_levels": [{"transition": "(+1/-1)", "above_valence_band_eV": {"HSE06": 2.42, "r2SCAN": 1.97, "r2SCAN_in_the_large_cell": 1.98}, "below_conduction_band_in_HSE06_eV": 0.72}], "levels_of_metastable_charges_between": [{"transition": "(0/-1)", "above_valence_band_eV": {"HSE06": 1.6}, "below_conduction_band_in_HSE06_eV": 1.54}], "levels_at_or_just_beyond_an_edge_in_HSE06": [{"transition": "(-1/-3)", "above_valence_band_eV": {"HSE06": 3.22, "r2SCAN": 2.75, "r2SCAN_in_the_large_cell": 2.73}, "below_conduction_band_in_HSE06_eV": -0.08}], "parts_alone": {"H_i": {"stable_charges_in_HSE06": [1, -1], "charge_transition_levels": [{"transition": "(+1/-1)", "above_valence_band_eV": {"HSE06": 1.77, "r2SCAN": 1.34, "r2SCAN_in_the_large_cell": 1.34}, "below_conduction_band_in_HSE06_eV": 1.37}], "levels_of_metastable_charges_between": [{"transition": "(+1/0)", "above_valence_band_eV": {"HSE06": 2.34, "r2SCAN": 1.88, "r2SCAN_in_the_large_cell": 1.88}, "below_conduction_band_in_HSE06_eV": 0.8}, {"transition": "(0/-1)", "above_valence_band_eV": {"HSE06": 1.2, "r2SCAN": 0.81, "r2SCAN_in_the_large_cell": 0.8}, "below_conduction_band_in_HSE06_eV": 1.94}]}, "O_i": {"stable_charges_in_HSE06": [1, 0, -2], "charge_transition_levels": [{"transition": "(+1/0)", "above_valence_band_eV": {"HSE06": 0.37, "r2SCAN": 0.06, "r2SCAN_in_the_large_cell": 0.1}, "below_conduction_band_in_HSE06_eV": 2.77}, {"transition": "(0/-2)", "above_valence_band_eV": {"HSE06": 2.49, "r2SCAN": 2.01, "r2SCAN_in_the_large_cell": 2.01}, "below_conduction_band_in_HSE06_eV": 0.65}], "levels_of_metastable_charges_between": [{"transition": "(-1/-2)", "above_valence_band_eV": {"HSE06": 1.64, "r2SCAN": 1.19}, "below_conduction_band_in_HSE06_eV": 1.5}]}}, "states": [{"method": "HSE06, with r²SCAN's change to the finer mesh in its energy", "charge": 1, "stable_for_fermi_levels_eV": [0.0, 2.42], "net_spin_μB": 0, "structure": "One O lies 0.80 Å from a 4-fold site of C, with 1 C at 1.40 Å and 2 Si at 1.75 Å. One H lies between the sites, with 1 C at 1.09 Å. Those two atoms are 1.97 Å apart. Of the host's other atoms, these have drawn apart: Si–C from 1.88 to 2.69 Å.", "energy_eV": {"HSE06": -580.701}, "of_which_Kumagai_Oba_correction_eV": 0.242, "nearest_atoms": ["O -0.85 -0.49 0.12", "H 0.85 0.49 -0.12", "C 0.25 0.15 0.72", "Si -2.05 -1.18 1.19", "Si -0.41 -0.24 -1.56", "Si -0.20 1.81 1.35", "Si 1.47 -1.08 1.35", "C 1.32 2.60 0.62", "C 2.91 -0.15 0.62", "Si 2.80 -0.17 -1.29", "Si 1.25 2.51 -1.29", "C 1.22 -1.06 -1.92", "C -0.31 1.59 -1.92", "C -1.93 -1.11 -2.04"], "next_state_found": {"method": "HSE06, with r²SCAN's change to the finer mesh in its energy", "higher_by_eV": {"HSE06": 0.23}, "net_spin_μB": 0, "structure": "One H lies between the sites, with 1 C at 1.09 Å. One O lies 0.80 Å from a 4-fold site of C, with 1 C at 1.41 Å and 2 Si at 1.74 to 1.75 Å. Those two atoms are 1.98 Å apart. Of the host's other atoms, these have drawn apart: C–Si from 1.88 to 2.50 Å and C–Si from 1.88 to 2.63 Å."}}, {"method": "HSE06, with r²SCAN's change to the finer mesh in its energy", "charge": 0, "stable_for_fermi_levels_eV": null, "net_spin_μB": 1, "structure": "One O lies 0.83 Å from a 4-fold site of C, with 1 C at 1.41 Å and 2 Si at 1.72 to 1.88 Å. One H lies between the sites, with 1 C at 1.09 Å. Those two atoms are 1.97 Å apart. Of the host's other atoms, these have drawn apart: Si–C from 1.88 to 2.60 Å and C–Si from 1.88 to 2.59 Å. Its largest moments, in μB, are 0.21 on Si.", "energy_eV": {"HSE06": -577.47}, "of_which_Kumagai_Oba_correction_eV": 0}, {"method": "HSE06, with r²SCAN's change to the finer mesh in its energy", "charge": -1, "stable_for_fermi_levels_eV": [2.42, 3.14], "net_spin_μB": 0, "structure": "One O lies between the sites, with 1 C at 1.40 Å and 1 Si at 1.63 Å. One H lies between the sites, with 3 Si at 1.52 to 1.83 Å. Those two atoms are 3.12 Å apart. Of the host's other atoms, these have drawn apart: Si–C from 1.89 to 2.85 Å.", "energy_eV": {"HSE06": -575.867}, "of_which_Kumagai_Oba_correction_eV": 0.102, "nearest_atoms": ["O 1.32 0.78 -0.27", "H -1.32 -0.78 0.27", "C 2.23 1.28 -1.20", "Si -0.08 -0.05 -0.21", "Si -1.21 -2.46 -0.42", "Si -2.73 0.17 -0.42", "C -1.21 -2.52 1.49", "C -2.78 0.20 1.49", "C -2.77 -1.61 -1.11", "C 0.23 0.13 1.65", "Si 2.00 2.98 -0.47", "C 0.34 -1.65 -1.10", "C -1.26 1.11 -1.09", "Si 3.59 0.24 -0.47", "Si 1.84 1.06 2.00", "Si -2.73 -1.59 2.09", "Si 0.32 -1.62 2.15"], "next_state_found": {"method": "HSE06, with r²SCAN's change to the finer mesh in its energy", "higher_by_eV": {"HSE06": 0.08}, "net_spin_μB": 0, "structure": "One H lies between the sites, with 1 C at 1.10 Å. One O lies between the sites, with 3 Si at 1.66 to 1.81 Å and 1 H at 2.13 Å. Those two atoms are 2.13 Å apart. Of the host's other atoms, these have drawn apart: Si–C from 1.89 to 2.68 Å."}}, {"method": "HSE06, with r²SCAN's change to the finer mesh in its energy", "charge": -2, "stable_for_fermi_levels_eV": null, "net_spin_μB": 1, "structure": "One O lies between the sites, with 4 Si at 1.76 to 1.92 Å and 1 H at 2.11 Å. One H lies between the sites, with 1 C at 1.09 Å. Those two atoms are 2.11 Å apart. Of the host's other atoms, these have drawn apart: Si–C from 1.88 to 2.78 Å. Its largest moments, in μB, are 0.24 on Si.", "energy_eV": {"HSE06": -571.894}, "of_which_Kumagai_Oba_correction_eV": 0.484}, {"method": "HSE06, with r²SCAN's change to the finer mesh in its energy", "charge": -3, "stable_for_fermi_levels_eV": null, "net_spin_μB": 0, "structure": "One O lies between the sites, with 3 Si at 1.74 Å. One H lies between the sites, with 4 Si at 1.80 to 1.81 Å. Those two atoms are 2.59 Å apart.", "energy_eV": {"HSE06": -569.427}, "of_which_Kumagai_Oba_correction_eV": 1.25}], "search": {"charges_tried": [-5, -4, -3, -2, -1, 0, 1, 2, 3], "r2SCAN_relaxations_in_the_small_cell": 523, "r2SCAN_relaxations_in_the_main_cell": 47, "HSE06_relaxations": 20}, "host_crystal": {"lattice": "relaxed in r²SCAN", "primitive_cell_Å": ["3.0775 0.0000 0.0000", "-1.5388 2.6652 0.0000", "0.0000 0.0000 10.0765"], "atoms_Å": ["Si 0.0000 0.0000 10.0762", "Si 0.0000 0.0000 5.0380", "Si 0.0000 1.7768 2.5194", "Si 1.5388 0.8884 7.5577", "C 0.0000 0.0000 1.8885", "C 0.0000 0.0000 6.9268", "C 0.0000 1.7768 4.4143", "C 1.5388 0.8884 9.4526"], "static_permittivity_in_r2SCAN_xx_yy_zz": [9.7, 9.7, 10.4], "supercells": {"small": {"atoms": 96, "nearest_image_Å": 10.7}, "main": {"atoms": 160, "nearest_image_Å": 12.3, "matrix": [[0, 4, 0], [2, -1, -1], [-5, -2, 0]], "k_point": [0.188, 0.145, 0.25]}, "large": {"atoms": 320, "nearest_image_Å": 15.9}}}, "run_times": ["search of many r²SCAN relaxations, four at a time, in the small cell, 14 runs (97 to 98 atoms): 523 to 1,219 s each on 16 vCPUs (AMD EPYC, Intel Xeon).", "r²SCAN relaxation, in the main cell, 48 runs: 24 to 132 s each on 8 vCPUs (AMD EPYC, Intel Xeon).", "HSE06 band edges, in the primitive cell (8 atoms): 8 s on 32 vCPUs (AMD EPYC).", "r²SCAN band edges, in the primitive cell, 2 runs (8 atoms): 6 to 10 s each on 32 vCPUs (AMD EPYC).", "HSE06 relaxation, in the main cell, 21 runs: 5 to 11 s each on one H100.", "r²SCAN single point, in the main cell on 2×2×2 k-points, 32 runs: 30 to 83 s each on 16 vCPUs (AMD EPYC, Intel Xeon).", "r²SCAN single point, in the main cell, 13 runs: 18 to 44 s each on 8 vCPUs (AMD EPYC).", "r²SCAN relaxation, in the large cell: 31 s on 32 vCPUs (AMD EPYC).", "r²SCAN relaxation, in the large cell, 3 runs: 4 to 5 s each on one H100."]}